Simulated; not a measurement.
{"step": "SiHF3* → SiF3* + H*", "face": "tetragonal MoSi₂(112)", "about": "Part of a network of reactions for the thermal atomic layer deposition of MoSi2 on itself. The slab was cut from the crystal at rev-vdW-DF2's lattice (a = 3.215, c = 7.867 Å), and is 8.3 Å thick, with its lowest 57% of atoms held and Si outermost. In rev-vdW-DF2 it had the lowest surface energy of 19 endings of 9 low-index faces that aren't polar, each in its smallest cell, at chemical potentials midway between those of the film's equilibria with its two neighbouring solids. In rev-vdW-DF2's tests of this slab with Cl, CO and an adatom, a finer k-mesh than the energies' moved an energy of adsorption by up to 0.02 eV (1.8%), a wider cell (where the site was the same) by 0.03 eV (2.3%), and more held layers by 0.09 eV (7.4%), where the percentages are of those energies' mean size. Its outer atoms shift off their symmetric places, in patterns that lie within 0.02 eV a cell of one another. The film is taken to be this form of the crystal, though it may grow in another, or be amorphous.", "method": "Plane-wave PAW DFT in our DFT code. rev-vdW-DF2 made the structures and vibrations, from starts that learned potentials proposed, and r²SCAN+rVV10, optB88-vdW and RPBE are single points on those structures. optB88-vdW is close kin to rev-vdW-DF2, so their agreement shows little, and RPBE has no dispersion, so it binds large fragments too weakly. A star marks what is adsorbed. Each fragment is alone in its cell on a clean face, where a film that grows is crowded and rough. Energies are electronic, with no zero-point energy unless they say so. The slab is Mo24Si60, with its lowest 48 atoms held, in a cell of 1.24 nm² by 27.5 Å, with a dipole correction. Its k-mesh is 2×2 shifted for structures and 3×3 for energies, which are extrapolated from a Gaussian smearing of 0.2 eV. Each energy had a search for lower electronic states. rev-vdW-DF2's also tested for a magnet, and the other methods have spin only where it found one. Wavenumbers are with the slab held still, so by the reduced mass the stretch of a bond to one of its atoms is too low, by up to about half where that atom is much the lighter. Reactants and products are each at their lowest found, and apart, from runs that aren't among those timed here. For a metal complex that any cycle doses, a whole silane, H2, O2, O3 and N2O, that is only among the forms in which it lands from the gas. Free molecules and solids were relaxed in rev-vdW-DF2 too, in cells and meshes of their own, and each method has one cutoff for them and the slab. Atoms count as bonded within 1.22 times the sum of their covalent radii plus 0.1 Å, and hollows of different stacking aren't told apart.", "search": "The learned potential PET-MAD began 18 scans and 40 guesses with the bonds half made, and refined the lowest, which it also tried at 24 other places. DFT tried 3 of the lowest paths, and a lower one may exist. Moves between sites and conformers are taken to be faster than the step. One calculator jumped between all these structures, which is the likely cause of any warning on its trajectory's energy.", "known_errors": ["Against 15 barriers of small molecules on Ru, Rh, Ir and NiAl, derived from measurements (three are those of functionals that match molecular beams, one of them RPBE), the mean absolute error was 0.41 eV (46% of the mean size) in rev-vdW-DF2, 0.50 (55%) in r²SCAN+rVV10, 0.35 (39%) in optB88-vdW and 0.16 (18%) in RPBE. On average rev-vdW-DF2 put the 7 from the gas 0.56 eV (77%) too low, the 5 splittings on the surface 0.29 eV (31%) too low and the 3 recombinations 0.28 eV (22%) too high. In rev-vdW-DF2, 29 differences between them of over 0.2 eV (0.87 on average) were 58% off, and 86% had the right sign. So rev-vdW-DF2 missed our pass mark (0.2 eV and 25%, with differences under 50% off and 85% right in sign). RPBE met it. Trends between faces are barely tested. No measured case had a halogen, a precursor or a large ligand, or was on Mo or a silicide.", "A random 162 steps were searched again on PET-MAD alone, about three times as hard and from another seed. In rev-vdW-DF2 its top was over 0.1 eV lower (about 14% of a typical barrier) in 24, and that much higher in 11. Only 10 of the lower ones were converged saddles that lead to the products, and those were at most 0.5 eV lower.", "As a test of the program alone, VASP made r²SCAN+rVV10 single points on the same structures for 1099 steps of smaller fragments without spin. Its barriers differed from our DFT code's by a mean 0.004 eV (0.6% of their mean size), and by at most 0.03."], "outcome": "The top is a saddle that was converged on DFT's forces, with a negative curvature along its mode. DFT relaxations from its two sides gave the structures before and after it. Those could stop at 0.05 eV/Å, so either may be a shelf and no true minimum.", "top_above_the_reactants_eV": {"rev-vdW-DF2": 0.67, "r²SCAN+rVV10": 0.72, "optB88-vdW": 0.68, "RPBE": 0.82, "range": "0.15 eV, 21% of their mean size (0.05 eV without RPBE)"}, "top_above_the_free_molecule_eV": {"rev-vdW-DF2": 0.43, "r²SCAN+rVV10": 0.45, "optB88-vdW": 0.39, "RPBE": 0.91, "range": "0.52 eV, 95% of their mean size (0.06 eV without RPBE)", "signs": "agree"}, "reaction_energy_eV": {"rev-vdW-DF2": -1.0, "r²SCAN+rVV10": -1.14, "optB88-vdW": -1.0, "RPBE": -0.99, "range": "0.15 eV, 15% of their mean size (0.14 eV without RPBE)", "signs": "agree"}, "rates": {"about": "By transition-state theory, at kT/h over the highest in free energy of the top and the two sides, with no tunnelling, diffusion or count of equivalent paths. Where two fragments meet, a constant is per site, and is to be multiplied by both coverages. The adsorbate's atoms vibrate harmonically on a rigid slab, with imaginary modes and those under 50 cm⁻¹ raised to that, which understates the entropy of what is loosely bound.", "°C": [200, 300, 400], "forward": {"rev-vdW-DF2_zero_point_change_to_the_top_eV": -0.08, "rev-vdW-DF2_prefactor_over_the_top_at_300_°C_per_s": "2.5e+11", "log10_rate_constant_per_s": {"rev-vdW-DF2": [5.1, 6.2, 7.0], "r²SCAN+rVV10": [4.6, 5.8, 6.6], "optB88-vdW": [4.9, 6.1, 6.9], "RPBE": [3.5, 4.9, 5.9], "range": [1.6, 1.3, 1.1], "range_without_RPBE": [0.5, 0.4, 0.4]}}, "backward": {"rev-vdW-DF2_zero_point_change_to_the_top_eV": -0.04, "rev-vdW-DF2_prefactor_over_the_top_at_300_°C_per_s": "3.5e+12", "log10_rate_constant_per_s": {"rev-vdW-DF2": [-4.7, -1.7, 0.4], "r²SCAN+rVV10": [-6.8, -3.4, -1.0], "optB88-vdW": [-4.9, -1.8, 0.3], "RPBE": [-6.2, -2.9, -0.6], "range": [2.1, 1.7, 1.4], "range_without_RPBE": [2.1, 1.7, 1.4]}}, "from_the_gas": {"about": "Of an ideal gas that is trapped at every collision, and then either leaves or takes this step, on 15 sites a nm².", "collisions_per_site_and_s_at_10_Pa": [8700.0, 7900.0, 7300.0], "log10_chance_per_collision": {"rev-vdW-DF2": [-8.0, -7.1, -6.5], "r²SCAN+rVV10": [-8.2, -7.3, -6.6], "optB88-vdW": [-7.5, -6.7, -6.2], "RPBE": [-13.0, -11.3, -10.0], "range": [5.5, 4.6, 3.8], "range_without_RPBE": [0.7, 0.6, 0.4]}}}, "in_rev-vdW-DF2": {"apart": {"SiHF3*": "no bond to the slab", "SiF3*": "Si to 1 Si", "H*": "H to 1 Si"}, "along_the_path": {"before": {"eV_against_the_top_on_the_structures_mesh": -0.66, "parting_Si2–H3_Å": 1.47, "bonded": "no bond to the slab"}, "top": {"eV_against_the_top_on_the_structures_mesh": 0.0, "parting_Si2–H3_Å": 1.63, "bonded": "Si to 1 Si; H to 1 Si"}, "after": {"eV_against_the_top_on_the_structures_mesh": -0.98, "parting_Si2–H3_Å": 3.51, "bonded": "Si to 1 Si; H to 1 Si"}}, "at_the_top": {"bonds_to_the_slab_Å": {"Si2–Si(s)": [2.69], "H3–Si(s)": [1.85]}, "own_bonds_Å": {"F1–Si2": 1.6, "Si2–H3": 1.63, "Si2–F4": 1.61, "Si2–F5": 1.62}, "bader_charge_e": -0.36, "bader_charges_e": {"F1": -0.85, "Si2": 2.74, "H3": -0.55, "F4": -0.85, "F5": -0.86}, "work_function_eV": {"clean": 4.58, "with_it": 5.44}, "largest_move_of_a_slab_atom_Å": 0.3, "wavenumbers_cm-1": "134i 20 41 59 126 160 264 307 378 567 755 822 856 881 1286", "structure_Å": "F1 0.00 0.00 3.05; Si2 0.21 -1.44 2.38; H3 1.21 -1.10 1.13; F4 1.43 -2.14 3.17; F5 -1.00 -2.38 2.91; Si(s) -1.28 -1.23 0.16; Si(s) 2.19 -0.42 -0.28"}}, "notes": ["SiHF3* is taken as it lands from the gas, with no full bond from its Si to the slab. A form with one may be much lower, and may be the one in which it lands on another face."], "run_times": ["a search for a fragment's poses with the learned potential PET-MAD (89 atoms): 205 s on 16 vCPUs (AMD EPYC).", "a search for a step's saddles with the learned potential PET-MAD (89 atoms): 964 s on 16 vCPUs (AMD EPYC).", "rev-vdW-DF2 search for a saddle and its ends in our DFT code, with the learned potential PET-MAD choosing the steps (89 atoms): 708 s on 16 vCPUs (AMD EPYC).", "rev-vdW-DF2 relaxation of a slab in our DFT code (84 atoms): 23 s on 16 vCPUs (AMD EPYC).", "rev-vdW-DF2 single point on a slab in our DFT code, with a search for lower electronic states, 3 runs (84 to 89 atoms): 18 to 209 s each on 16 vCPUs (AMD EPYC).", "r²SCAN+rVV10 single point on a slab in our DFT code, with a search for lower electronic states, 2 runs (84 to 89 atoms): 107 to 123 s each on 16 vCPUs (AMD EPYC).", "optB88-vdW single point on a slab in our DFT code, with a search for lower electronic states, 2 runs (84 to 89 atoms): 34 s each on 16 vCPUs (AMD EPYC).", "RPBE single point on a slab in our DFT code, with a search for lower electronic states, 2 runs (84 to 89 atoms): 23 to 26 s each on 16 vCPUs (AMD EPYC).", "rev-vdW-DF2 force constants of an adsorbate by finite differences in our DFT code (89 atoms): 276 s on 16 vCPUs (AMD EPYC)."]}